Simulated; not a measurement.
{"formula": "Mo3N2", "space_group": "R-3m", "property": "Bader charges", "method": {"name": "r²SCAN, with Bader's analysis of the density", "program": "our DFT code", "known_error": "In our tests on over 100 crystals, our DFT code's and VASP's mean charges of an element differed by 0.01 e in the median, and by about 0.3 e at most, in perchlorates, where our DFT code's match a calculation with all the electrons."}, "notes": ["Sites are numbered by element in the order of the structure's list, and are given only where an element's atoms differ by 0.05 e or more.", "A Bader charge is not an oxidation state: in a salt it's usually smaller, and in an alloy it also counts how the atoms share the space.", "Our own script averages the atoms' charges, and gives any maximum of the density on a bond between two like atoms of a non-metal or metalloid to those atoms.", "Electrons between the atoms, as in an electride, count as an atom's unless the density has a maximum there."], "values": {"mean_charges_e": {"Mo": 0.95, "N": -1.43}, "charges_of_unlike_sites_e": {"Mo1": 1.41, "Mo2": 0.73}, "mean_basin_volumes_Å3": {"Mo": 12.7, "N": 8.9}}, "structure": {"cell": {"a": 2.851, "c": 23.88}, "sites": [["Mo", "3a", 0, 0, 0], ["Mo", "6c", 0, 0, 0.1178], ["N", "6c", 0, 0, 0.2724]], "relaxed_in": "r²SCAN", "starting_structure": "a calculated one from the Open Quantum Materials Database"}, "ground_state": {"method": "r²SCAN", "program": "our DFT code", "energy_above_hull_meV_per_atom": 15, "magnetic_order": "none"}, "run_times": {"this_property": ["Our DFT code, r²SCAN single point with Bader charges (5 atoms, 2,000 k-points): 8 s on 4 vCPUs (AMD EPYC)."]}}